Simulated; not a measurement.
{"formula": "Ca6AsP2Cl3", "space_group": "C2/m", "property": "refractive index and optical absorption", "method": {"name": "r²SCAN+rVV10 by independent particles, moved to HSE06's gap, without excitons, local fields, phonons or spin–orbit coupling", "program": "dft", "known_error": "In our tests on 54 crystals with direct gaps over 1.2 eV, it missed the refractive index measured below the gap by 3% on average, while Abbe numbers were about a quarter too high, and absorption near the edge was often only half the measured."}, "notes": ["The onsets share the error of HSE06's gap. In our tests on 150 semiconductors to which it gave 1 to 4 eV, HSE06 missed the measured gap by 0.3 eV on average, and was up to about 1 eV too narrow in ionic ones.", "Coordinates of k are in the reciprocal axes of the conventional cell.", "The remaining notes are on the crystal's structure and ground state.", "The gap in r²SCAN+rVV10 is typically 20 to 30% too narrow, by our tests."], "structure": {"cell": {"a": 7.259, "b": 12.578, "c": 7.102, "beta": 109.9}, "sites": [["Ca", "4i", 0.266, 0, 0.7818], ["Ca", "8j", 0.2417, 0.1693, 0.2177], ["As", "2a", 0, 0, 0], ["P", "4g", 0, 0.3335, 0], ["Cl", "2d", 0, 0.5, 0.5], ["Cl", "4h", 0, 0.1687, 0.5]], "relaxed_in": "r²SCAN+rVV10", "starting_structure": "a calculated one from the Alexandria database"}, "values": {"refractive_index_at_long_wavelengths": 2.31, "electronic_permittivity": 5.34, "refractive_index_at_589_nm": 2.58, "refractive_index_at_589_nm_by_polarisation": {"perpendicular to the ab plane": 2.47, "along b": 2.63, "along a": 2.63}, "birefringence_at_long_wavelengths": 0.053, "birefringence_at_589_nm": 0.16, "abbe_number": null, "onset_of_direct_absorption_at_1_per_μm_eV": 2.41, "onset_above_band_gap_eV": 0.24, "onset_of_direct_absorption_at_10_per_μm_eV": 2.73, "direct_absorption_at_589_nm_per_μm": 0, "efficiency_of_an_ideal_solar_cell_0.5_μm_thick_by_direct_absorption_percent": 12.5}, "ground_state": {"method": "r²SCAN+rVV10", "program": "dft", "energy_above_hull_meV_per_atom": 23, "magnetic_order": "none"}, "notes_on_the_results": {"notes": ["Every transition is moved up by 0.41 eV, which makes the least direct gap 2.41 eV, as in HSE06. The band gap in HSE06 is 2.16 eV, and without phonons nothing is absorbed between the two.", "The transition across r²SCAN+rVV10's least direct gap, at the zone-boundary point k = (0, 1, 0), is allowed: its Kane energy 2|p|²/m is 1.02 eV, as a mean over polarisations. That is summed over the 2 transitions within about 0.03 eV of the lowest.", "Some polarisation reaches 1 per μm at 2.41 eV, and at 2.72 eV all of them do, a spread of 0.31 eV. The first polarisation lies along a and the last perpendicular to the ab plane, 90° apart.", "Up to 9 eV, the mean ε₂, smoothed by 0.1 eV, has peaks of 3.9 at 3.2 eV, 6.6 at 4.6 eV and 5.2 at 6.2 eV.", "The mean index rises by 0.3646 from 656 to 486 nm, for an Abbe number of 4.3, which doesn't count, since the crystal absorbs at or near those wavelengths.", "Sunlight (AM1.5G) offers 11.3 mA/cm² above the band gap of 2.16 eV, of which a film 500 nm thick on a mirror, with no reflection at its front, absorbs 7.3 by direct transitions. With only the radiative loss of a perfect absorber with that gap, a film's efficiency would be 12.5%."]}, "run_times": {"this_property": ["HSE06 single point with band energies (12 atoms, 36 k-points, bands at 4 k-points): 22 s on 16 vCPUs (Intel Xeon).", "r²SCAN+rVV10 single point with independent-particle optics (12 atoms, 4×4×4 k-mesh, 139 bands, k·p interpolation between the k-points): 58 s on 4 vCPUs (Intel Xeon).", "r²SCAN+rVV10 single point with independent-particle optics (12 atoms, 4×4×4 k-mesh, 1 k-point for the optics, 52 empty bands): 29 s on 4 vCPUs (Intel Xeon).", "Together these used 12 vCPU-minutes."]}}